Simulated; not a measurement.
{"formula": "In4As3P", "space_group": "Pmm2", "property": "surface energy and band edges", "of": {"face": "(1 0 0)", "terminations": ["In2AsP, with In2As2 at 2.13 Å beneath it as cut", "In2As2, with In2AsP at 2.13 Å beneath it as cut"]}, "method": {"name": "r²SCAN+rVV10 on a slab, with HSE06 for the band edges that are marked so", "program": "dft", "known_error": "In our tests on ten faces, ionisation energies were on average 0.4 eV off in HSE06 and 0.8 in r²SCAN, and up to 1.1 and 1.7 too low (MgO), and seven faces' affinities 0.3 and 0.4 eV off on average, and up to 0.9 and 1.2; the surface energy is untested."}, "notes": ["The cut breaks 5.8 In–As (2.63 Å) and 1.9 In–P (2.57 Å) bonds per nm², for the two new faces together.", "The slab's two sides differ, so its energy and stress are their means, and any pair of numbers is in the order of the terminations.", "The slab is bare and stoichiometric. A learned potential (PET-OMat) chose its cut and starting positions, from which r²SCAN+rVV10 relaxed it, with its middle held. A reconstruction may have been missed."], "caution": "The crystal's structure or ground state is in some doubt; see the notes after the results.", "structure": {"cell": {"a": 4.264, "b": 8.531, "c": 6.032}, "sites": [["In", "1a", 0, 0, 0], ["In", "1b", 0, 0.5, 0.0151], ["In", "2h", 0.5, 0.2559, 0.4998], ["As", "1c", 0.5, 0, 0.2544], ["As", "2g", 0, 0.2536, 0.7538], ["P", "1d", 0.5, 0.5, 0.2532]], "relaxed_in": "r²SCAN+rVV10", "starting_structure": "a calculated one from the Materials Project", "slab": {"atoms": 40, "thickness_A": 21.3, "surface_cell": {"a": 6.03, "b": 8.53, "gamma": 90.0}}}, "values": {"mean_surface_energy_J_per_m2": 0.72, "ionisation_energy_eV": [5.14, 5.15], "electron_affinity_eV": [4.8, 4.81], "ionisation_energy_hse06_eV": [5.27, 5.28], "electron_affinity_hse06_eV": [4.64, 4.64], "mean_tensile_surface_stress_averaged_over_directions_N_per_m": 0.5, "outer_atoms_move_out_from_slab_middle_A": [{"In": -0.44, "As": 0.32, "P": 0.15}, {"In": -0.49, "As": 0.29}]}, "ground_state": {"method": "r²SCAN+rVV10", "program": "dft", "energy_above_hull_meV_per_atom": 2, "magnetic_order": "none"}, "notes_on_the_results": {"notes": ["The remaining notes are on the crystal's structure and ground state.", "In r²SCAN+rVV10, a gap as narrow as this crystal's is often half the real one, or less."]}, "run_times": {"this_property": ["The learned potential PET-OMat, first guess at the structure, which DFT may not use (8 atoms): 8 s on 4 vCPUs (AMD EPYC).", "The learned potential PET-OMat, screening and relaxations of candidate slabs, 3 runs (at most 128 atoms): from 32 s (1 face) to 3.5 min (13 faces) on 16 vCPUs, summing to 5.4 min.", "r²SCAN+rVV10 single point, 20 runs: from 16 s (16 atoms, 35 k-points, cell with vacuum) to 4.0 min (64 atoms, 49 k-points, cell with vacuum) on 16 vCPUs (AMD EPYC), summing to 20 min.", "r²SCAN+rVV10 single point, 6 runs: from 11 s (8 atoms, 140 k-points) to 38 s (16 atoms, 35 k-points, cell with vacuum) on 4 vCPUs, summing to 2.3 min.", "r²SCAN+rVV10 relaxation in a fixed cell (16 atoms, 24 k-points, cell with vacuum, 4 steps): 41 s on 4 vCPUs (Intel Xeon 6975P-C).", "r²SCAN+rVV10 relaxation in a fixed cell, 9 runs (cell with vacuum): from 22 s (16 atoms, 24 k-points, 5 steps) to 3.0 min (64 atoms, 9 k-points, 8 steps) on 16 vCPUs (AMD EPYC), summing to 10 min.", "r²SCAN+rVV10 single point with band energies, 5 runs (cell with vacuum): from 51 s (24 atoms, 35 k-points, bands at 26 k-points) to 3.2 min (64 atoms, 16 k-points, bands at 16 k-points) on 16 vCPUs (AMD EPYC), summing to 8.2 min.", "r²SCAN+rVV10 single point with band energies (8 atoms, 108 k-points, bands at 1 k-point): 15 s on 4 vCPUs (AMD EPYC).", "HSE06 single point with band energies (8 atoms, 108 k-points, bands at 3 k-points): 49 s on 16 vCPUs (AMD EPYC).", "HSE06 single point, 5 runs (cell with vacuum): from 3.9 min (16 atoms, 12 k-points) to 46 min (48 atoms, 4 k-points) on 16 vCPUs (AMD EPYC), summing to 1.8 h.", "Together these used 41 vCPU-hours.", "These runs were for 5 cuts of its faces together."]}}